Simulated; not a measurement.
{"formula": "LiTbSe2", "space_group": "R-3m", "property": "self-trapping of a carrier as a small polaron", "of": {"carrier": "hole"}, "method": {"name": "r²SCAN supercell at one k-point, searched from several distortions in PBEsol, with the carrier's self-interaction avoided by taking its energy from an orbital of the distorted, neutral cell and its forces from a run with a twentieth of it, and corrected for the cell's size", "program": "VASP 6.6.1, with our DFT code for the permittivities, and pydefect 0.10.1 for the correction", "known_error": "In 34 cases in oxides and halides, of which only three were free holes, it agreed with measurement on whether a carrier traps itself."}, "notes": ["The remaining notes are on the crystal's structure and ground state.", "Tb is calculated as trivalent, with its 4f electrons held in the core, so their moment and levels are left out. Its PAW file is pslibrary's, regenerated with an added f projector that was set by agreement with VASP.", "The gap in r²SCAN is typically 20 to 30% too narrow, by our tests."], "caution": "The crystal's structure or ground state is in some doubt; see the notes after the results.", "values": {"trapping_energy_eV": 0.0}, "structure": {"cell": {"a": 4.074, "c": 19.484}, "sites": [["Li", "3a", 0, 0, 0], ["Tb", "3b", 0, 0, 0.5], ["Se", "6c", 0, 0, 0.2507]], "relaxed_in": "r²SCAN", "starting_structure": "a calculated one from the Materials Project"}, "ground_state": {"method": "r²SCAN", "program": "our DFT code", "energy_above_hull_meV_per_atom": 0, "magnetic_order_without_4f_moments": "none"}, "notes_on_the_results": {"notes": ["The supercell has 48 atoms, and its images lie 10.7 Å apart. In that cell, at one mean-value k-point, away from Γ, VASP relaxed four starting distortions with PBEsol, and then with r²SCAN the lowest that stayed localised and the likeliest that didn't. In r²SCAN, at that k-point, the undistorted cell's highest filled orbital is 94% on Se and 6% on Tb, counting only what lies within spheres about the atoms.", "No self-trapped hole was found. Held on a pair of Se that were 4.07 Å apart, it costs 0.59 eV more than a free hole at the valence-band top, and is on the verge of spreading out. So the trapping energy is given as 0. A large polaron, wider than the cell, isn't ruled out.", "A starting distortion around a single atom was calculated for Se, and for no other element. The 4f shell of Tb is frozen, so the hole can't go into it here. If it does in the real crystal, it is trapped more deeply.", "The remaining notes are on the crystal's structure and ground state.", "Learned potentials relaxed some other structures of this formula and put them higher, and DFT didn't calculate them, so one may still be lower."]}, "run_times": {"this_property": ["Our DFT code, r²SCAN single point (4 atoms, 108 k-points): 7 s on 4 vCPUs (AMD EPYC).", "Our DFT code, r²SCAN DFPT Γ-point phonons, permittivity and Born charges with their ground state (4 atoms, 108 k-points, 864-point k-mesh for the field's response in a reduced basis, 1,176-point k-mesh for the sum of the electric susceptibility): 3.1 min on 4 vCPUs (Intel Xeon 6975P-C).", "Our DFT code, r²SCAN DFPT Γ-point phonons with their ground state (4 atoms, 392 k-points): 1.7 min on 4 vCPUs (Intel Xeon 6975P-C).", "pydefect, finite-size charge corrections, 4 runs: 2 to 4 s each on 4 vCPUs (Intel Xeon), summing to 11 s."]}}